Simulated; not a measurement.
{"formula": "K2TlSeS", "space_group": "P2_1/m", "property": "optical response and colour of a metal", "method": {"name": "r²SCAN+rVV10", "program": "dft", "known_error": "In our tests on 21 metals, its reflectance near 633 nm missed the measured one by 4 percentage points in the median, but by 19 to 28 in copper, TiN and AuAl₂, and in an earlier test by 38 in VN."}, "notes": ["The spectrum is that of independent particles, without local fields or spin–orbit coupling. The free electrons' damping isn't calculated, but taken as 0.1 eV. The transitions between bands are smeared by 0.1 eV, and their lifetimes, which would smooth peaks and dips, are left out.", "A reflectance is a flat surface's at normal incidence, and the colour is that of its mirror reflection in daylight. They and ε are means over polarisations. The film is free-standing and has that mean ε, and the sunlight is AM1.5G. The sphere is far smaller than the wavelength, and a value for a range is a mean over photon energy. The dip is the lowest clear local minimum from 390 to 750 nm, and its place is only rough.", "The lowest plasmon is taken as the first energy at which ε₁ rises through zero with an ε₂ under 2, or under 5 if that zero is sharp. The strongest peak of energy loss can lie far higher."], "caution": "Some of these results are doubtful; see the notes after them.", "structure": {"cell": {"a": 7.592, "b": 5.205, "c": 7.939, "beta": 92.02}, "sites": [["K", "2e", -0.001, 0.25, 0.2108], ["K", "2e", 0.4817, 0.25, 0.1652], ["Tl", "2e", 0.6927, 0.25, 0.5627], ["Se", "2e", 0.2806, 0.25, 0.5663], ["S", "2e", 0.7587, 0.25, 0.8824]], "relaxed_in": "r²SCAN+rVV10", "starting_structure": "a calculated one from the Alexandria database"}, "values": {"unscreened_plasma_energy_of_free_electrons_eV": 2.89, "least_unscreened_plasma_energy_over_polarisations_eV": 0.12, "polarisation_of_plasmon_and_onset": "in the direction in which the crystal conducts best", "lowest_plasmon_eV": 2.15, "interband_onset_eV": 2.59, "width_of_clear_window_above_plasmon_eV": 0.44, "reflectance_percent": {"450 nm": 16, "550 nm": 14, "633 nm": 31, "650 nm": 33}, "permittivity_at_633_nm": {"ε1": 3.6, "ε2": 0.78}, "dip_in_reflectance": {"wavelength_nm": 530, "reflectance_percent": 14}, "interband_ε2": {"0.5 eV": 0.3, "0.75 eV": 0.0, "1 eV": 0.0, "1.25 eV": 0.0, "1.5 eV": 0.08, "2 eV": 0.7, "3 eV": 1.9, "5 eV": 4.9}, "colour_CIELAB": {"L*": 49, "a*": 19, "b*": 4, "C*": 19}, "sunlight_absorbed_by_an_opaque_piece_percent": 68, "daylight_through_a_10_nm_film_percent": 87, "width_of_hyperbolic_range_eV": 1.72, "absorption_of_a_small_sphere_in_water_um2_per_um3": {"400 to 700 nm": 8.6, "700 to 1350 nm": 14}, "mean_interband_ε2_from_800_to_2500_nm": 0.02}, "ground_state": {"method": "r²SCAN+rVV10", "program": "dft", "energy_above_hull_meV_per_atom": 49, "magnetic_order": "none"}, "notes_on_the_results": {"notes": ["The free electrons' plasma energy is 2.89 eV (5.0 along b, 0.2 nearly perpendicular to the bc plane and 0.1 at 4° from c). The plasmon is given for light polarised in the direction in which the crystal conducts best. With the transitions between bands, the lowest plasmon lies at 2.15 eV, where that polarisation's ε₁ rises through zero and ε₂, with the free electrons' part, is 0.75.", "Up to 8 eV, the mean ε₂ of the transitions between bands has a local peak of 5.5 at 5.2 eV. For light polarised in the direction in which the crystal conducts best, the ε₂ of the transitions between bands first reaches 1 at 2.59 eV. It stays under 1 from the plasmon up to 2.59 eV, which is a clear window of 0.44 eV.", "At 633 nm, by axis, ε is −1.2 + 0.78i along b, 5.7 + 0.82i at 23° from a and 6.4 + 0.75i at 25° from c. Depending on the polarisation, the reflectance runs from 17 to 57%, a contrast of 40 points.", "Between 0.5 and 5 eV, a small sphere of it in water absorbs with its most prominent peak at 1.69 eV, where its cross-section for each volume is 79 μm² per μm³ and ε is −3.5 + 0.77i for the polarisation that absorbs most. The sphere's plasmon needs ε₁ near −3.5 and a small ε₂.", "From 0.3 eV, the lowest energy that is looked at, to 2.02 eV the crystal is hyperbolic: ε₁ is negative for one polarisation and positive for another, and in both larger in size than ε₂. The loss matters least at 1.28 eV, where ε is −10 + 1.2i along b and 5.8 + 0.00i at 15° from c. Its upper end is set by the negative ε₁, and just beyond it ε is −0.76 + 0.77i along b.", "Its free electrons move almost only along one direction. Such a metal often opens a gap by a Peierls distortion, which needs a larger cell or less symmetry than the relaxation allows."]}, "run_times": {"this_property": ["r²SCAN+rVV10 single point with independent-particle optics (10 atoms, 192 k-points, 96-point k-mesh for the optics, 139 bands, k·p interpolation between the k-points): 43 s on 16 vCPUs (Intel Xeon)."]}}